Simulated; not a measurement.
{"material": "amorphous Sc₀.₅Y₀.₅O₁.₀₉N₀.₂₇ on GaN", "family": "amorphous insulators on GaN and silicon carbide", "design": {"channel": "GaN", "host": "Y", "guest": "Sc", "share": 0.5, "nitrogen": 0.2}, "what": "one periodic stack of amorphous Sc₀.₅Y₀.₅O₁.₀₉N₀.₂₇ and GaN(0001), with two interfaces", "formula": "Ga120Sc23Y23H18N134O57", "method": "Quenched from the melt with the learned potential PET-MAD, and partly relaxed in r²SCAN with the channel's inner planes held. The barriers use this stack's line-up, HSE06 edges for the channel, and dielectric-dependent PBE0 edges for the vibrating glass. The channel is two mirrored halves, whose backs are capped with hydrogen and face each other across a gap.", "check_against_measurements": {"summary": "Barriers for holes were compared with 18 photoemission values from three groups, mostly of simple oxides on GaN. A change of insulator within one group's values was 0.63 eV off, against 1.03 eV for predicting no change, but among the metal oxides alone it was hardly better than predicting no change. Barriers for electrons failed the same check (1.6 eV off, no better than no change), and oxynitrides, the interface's own dipole and the other properties are unchecked.", "properties": {"barrier for holes": {"bar": "missed, with an error in a change of 0.63 eV, where 0.5 was allowed and predicting no change gives 1.03", "least_change_taken_as_resolved": "0.65 eV"}}, "failed": {"barrier for electrons": "an error in a change of 1.63 eV, against a bar of 0.50 and 1.60 for predicting no change"}}, "known_limit": "Against 12 measured cases on GaN and SiC, ten of this method's conduction edges were within about 0.8 eV, as often high as low. MgO's was about 3 eV too low, and that of an oxide of Al and Ti 1.5 eV too high. So a change in the barrier for electrons between insulators was no better than predicting none.", "caveats": ["By our own rule, a cell is partly crystallised if its cations' strongest Bragg peak is over half a perfect crystal's. Glassy ones have 0.15 to 0.4 of it, and some lie between.", "The hybrid's gaps of these glasses can miss those of real films by about 2 eV either way. Silica's is 9.9 eV against a measured 8.9 (Afanas'ev and Stesmans, 2000), and MgO's barriers on GaN are 2.3 eV for holes and 0.1 for electrons, against a measured 1.2 and 2.8 (Supardan and colleagues, 2019)."], "quench_ps": 13.8, "partly_crystallised": false, "strongest_bragg_peak_of_the_cations": 0.285, "barriers_ev": {"electrons": 1.132, "holes": -0.165}, "r2scan_gap_at_one_k_point_ev": 0.684, "largest_force_left_ev_angstrom": 0.118, "structure_from_learned_potential": {"lattice_angstrom": [[9.567, 5.524, 0.0], [-9.567, 5.524, 0.0], [0.0, 0.0, 47.936]], "sites_fractional": [["Ga", 0.0003, 0.4972, 0.5842], ["Ga", 0.1657, 0.8347, 0.585], ["Ga", 0.0017, 0.9998, 0.5866], ["Ga", 0.165, 0.3313, 0.5855], ["Ga", 0.3334, 0.6683, 0.5841], ["Ga", 0.337, 0.1673, 0.588], ["Ga", 0.4928, 0.4948, 0.5844], ["Ga", 0.6647, 0.8304, 0.5856], ["Ga", 0.5029, 0.0013, 0.5769], ["Ga", 0.6626, 0.3298, 0.5846], ["Ga", 0.8393, 0.6671, 0.5846], ["Ga", 0.8355, 0.1607, 0.587], ["N", 0.166, 0.6676, 0.5718], ["N", 0.3345, 0.0009, 0.5722], ["N", 0.1692, 0.1649, 0.5731], ["N", 0.3298, 0.5004, 0.5712], ["N", 0.5013, 0.8328, 0.5712], ["N", 0.4976, 0.3308, 0.5718], ["N", 0.6658, 0.6635, 0.5729], ["N", 0.8332, 0.9943, 0.5723], ["N", 0.6709, 0.1665, 0.5709], ["N", 0.832, 0.4966, 0.5719], ["N", 0.0019, 0.8361, 0.5714], ["N", 0.9987, 0.3295, 0.5718], ["Ga", 0.1662, 0.6667, 0.531], ["Ga", 0.3313, 0.0006, 0.5305], ["Ga", 0.1669, 0.1663, 0.5319], ["Ga", 0.3323, 0.4993, 0.5308], ["Ga", 0.5005, 0.8314, 0.5298], ["Ga", 0.4993, 0.3326, 0.5312], ["Ga", 0.6667, 0.6661, 0.5315], ["Ga", 0.8339, 0.9996, 0.5315], ["Ga", 0.6699, 0.169, 0.5301], ["Ga", 0.8333, 0.4998, 0.5311], ["Ga", 0.9999, 0.8342, 0.531], ["Ga", 0.0, 0.3326, 0.5312], ["N", 0.0, 0.5, 0.5178], ["N", 0.1667, 0.8333, 0.5178], ["N", 0.0, 0.0, 0.5178], ["N", 0.1667, 0.3333, 0.5178], ["N", 0.3333, 0.6667, 0.5178], ["N", 0.3333, 0.1667, 0.5178], ["N", 0.5, 0.5, 0.5178], ["N", 0.6667, 0.8333, 0.5178], ["N", 0.5, 0.0, 0.5178], ["N", 0.6667, 0.3333, 0.5178], ["N", 0.8333, 0.6667, 0.5178], ["N", 0.8333, 0.1667, 0.5178], ["Ga", 0.0, 0.5, 0.477], ["Ga", 0.1667, 0.8333, 0.477], ["Ga", 0.0, 0.0, 0.477], ["Ga", 0.1667, 0.3333, 0.477], ["Ga", 0.3333, 0.6667, 0.477], ["Ga", 0.3333, 0.1667, 0.477], ["Ga", 0.5, 0.5, 0.477], ["Ga", 0.6667, 0.8333, 0.477], ["Ga", 0.5, 0.0, 0.477], ["Ga", 0.6667, 0.3333, 0.477], ["Ga", 0.8333, 0.6667, 0.477], ["Ga", 0.8333, 0.1667, 0.477], ["N", 0.1667, 0.6667, 0.4636], ["N", 0.3333, 1.0, 0.4636], ["N", 0.1667, 0.1667, 0.4636], ["N", 0.3333, 0.5, 0.4636], ["N", 0.5, 0.8333, 0.4636], ["N", 0.5, 0.3333, 0.4636], ["N", 0.6667, 0.6667, 0.4636], ["N", 0.8333, 1.0, 0.4636], ["N", 0.6667, 0.1667, 0.4636], ["N", 0.8333, 0.5, 0.4636], ["N", 0.0, 0.8333, 0.4636], ["N", 1.0, 0.3333, 0.4636], ["Ga", 0.1667, 0.6667, 0.4228], ["Ga", 0.3333, 1.0, 0.4228], ["Ga", 0.1667, 0.1667, 0.4228], ["Ga", 0.3333, 0.5, 0.4228], ["Ga", 0.5, 0.8333, 0.4228], ["Ga", 0.5, 0.3333, 0.4228], ["Ga", 0.6667, 0.6667, 0.4228], ["Ga", 0.8333, 1.0, 0.4228], ["Ga", 0.6667, 0.1667, 0.4228], ["Ga", 0.8333, 0.5, 0.4228], ["Ga", 0.0, 0.8333, 0.4228], ["Ga", 1.0, 0.3333, 0.4228], ["N", 0.0, 0.5, 0.4094], ["N", 0.1667, 0.8333, 0.4094], ["N", 0.0, 0.0, 0.4094], ["N", 0.1667, 0.3333, 0.4094], ["N", 0.3333, 0.6667, 0.4094], ["N", 0.3333, 0.1667, 0.4094], ["N", 0.5, 0.5, 0.4094], ["N", 0.6667, 0.8333, 0.4094], ["N", 0.5, 0.0, 0.4094], ["N", 0.6667, 0.3333, 0.4094], ["N", 0.8333, 0.6667, 0.4094], ["N", 0.8333, 0.1667, 0.4094], ["Ga", 0.0, 0.5, 0.3686], ["Ga", 0.1667, 0.8333, 0.3686], ["Ga", 0.0, 0.0, 0.3686], ["Ga", 0.1667, 0.3333, 0.3686], ["Ga", 0.3333, 0.6667, 0.3686], ["Ga", 0.3333, 0.1667, 0.3686], ["Ga", 0.5, 0.5, 0.3686], ["Ga", 0.6667, 0.8333, 0.3686], ["Ga", 0.5, 0.0, 0.3686], ["Ga", 0.6667, 0.3333, 0.3686], ["Ga", 0.8333, 0.6667, 0.3686], ["Ga", 0.8333, 0.1667, 0.3686], ["N", 0.1667, 0.6667, 0.3552], ["N", 0.3333, 1.0, 0.3552], ["N", 0.1667, 0.1667, 0.3552], ["N", 0.3333, 0.5, 0.3552], ["N", 0.5, 0.8333, 0.3552], ["N", 0.5, 0.3333, 0.3552], ["N", 0.6667, 0.6667, 0.3552], ["N", 0.8333, 1.0, 0.3552], ["N", 0.6667, 0.1667, 0.3552], ["N", 0.8333, 0.5, 0.3552], ["N", 0.0, 0.8333, 0.3552], ["N", 1.0, 0.3333, 0.3552], ["H", 0.3333, 1.0, 0.334], ["H", 0.1667, 0.1667, 0.334], ["H", 0.3333, 0.5, 0.334], ["H", 0.5, 0.8333, 0.334], ["H", 0.6667, 0.6667, 0.334], ["H", 0.6667, 0.1667, 0.334], ["H", 0.8333, 0.5, 0.334], ["H", 0.0, 0.8333, 0.334], ["H", 1.0, 0.3333, 0.334], ["Ga", 0.002, 0.5074, 0.0004], ["Ga", 0.1703, 0.8356, 0.007], ["Ga", 0.0043, 0.0056, 0.0064], ["Ga", 0.1686, 0.3405, 0.9955], ["Ga", 0.338, 0.6664, 0.0083], ["Ga", 0.3419, 0.1737, 0.9972], ["Ga", 0.5058, 0.5051, 0.0008], ["Ga", 0.6627, 0.8313, 0.9959], ["Ga", 0.5033, 0.9999, 0.999], ["Ga", 0.6781, 0.3384, 0.001], ["Ga", 0.8313, 0.666, 0.9982], ["Ga", 0.8339, 0.172, 0.0063], ["N", 0.172, 0.6701, 0.0152], ["N", 0.3369, 0.0049, 0.0121], ["N", 0.1727, 0.1732, 0.0115], ["N", 0.3342, 0.498, 0.0144], ["N", 0.5036, 0.8359, 0.0136], ["N", 0.5066, 0.3361, 0.0127], ["N", 0.6714, 0.6743, 0.013], ["N", 0.8327, 0.0006, 0.0114], ["N", 0.6649, 0.1646, 0.0148], ["N", 0.8386, 0.5078, 0.0145], ["N", 0.001, 0.8349, 0.0123], ["N", 0.003, 0.3387, 0.0126], ["Ga", 0.166, 0.6655, 0.0565], ["Ga", 0.3361, 0.0032, 0.0545], ["Ga", 0.1703, 0.1702, 0.054], ["Ga", 0.3337, 0.4976, 0.0552], ["Ga", 0.5027, 0.8356, 0.055], ["Ga", 0.5013, 0.334, 0.0539], ["Ga", 0.6672, 0.6676, 0.0537], ["Ga", 0.8311, 0.9983, 0.0551], ["Ga", 0.6653, 0.1669, 0.0554], ["Ga", 0.8334, 0.5009, 0.0546], ["Ga", 0.9979, 0.8312, 0.0555], ["Ga", 0.0025, 0.3356, 0.0545], ["N", 0.0, 0.5, 0.0675], ["N", 0.1667, 0.8333, 0.0675], ["N", 0.0, 0.0, 0.0675], ["N", 0.1667, 0.3333, 0.0675], ["N", 0.3333, 0.6667, 0.0675], ["N", 0.3333, 0.1667, 0.0675], ["N", 0.5, 0.5, 0.0675], ["N", 0.6667, 0.8333, 0.0675], ["N", 0.5, 0.0, 0.0675], ["N", 0.6667, 0.3333, 0.0675], ["N", 0.8333, 0.6667, 0.0675], ["N", 0.8333, 0.1667, 0.0675], ["Ga", 0.0, 0.5, 0.1084], ["Ga", 0.1667, 0.8333, 0.1084], ["Ga", 0.0, 0.0, 0.1084], ["Ga", 0.1667, 0.3333, 0.1084], ["Ga", 0.3333, 0.6667, 0.1084], ["Ga", 0.3333, 0.1667, 0.1084], ["Ga", 0.5, 0.5, 0.1084], ["Ga", 0.6667, 0.8333, 0.1084], ["Ga", 0.5, 0.0, 0.1084], ["Ga", 0.6667, 0.3333, 0.1084], ["Ga", 0.8333, 0.6667, 0.1084], ["Ga", 0.8333, 0.1667, 0.1084], ["N", 0.1667, 0.6667, 0.1217], ["N", 0.3333, 1.0, 0.1217], ["N", 0.1667, 0.1667, 0.1217], ["N", 0.3333, 0.5, 0.1217], ["N", 0.5, 0.8333, 0.1217], ["N", 0.5, 0.3333, 0.1217], ["N", 0.6667, 0.6667, 0.1217], ["N", 0.8333, 1.0, 0.1217], ["N", 0.6667, 0.1667, 0.1217], ["N", 0.8333, 0.5, 0.1217], ["N", 0.0, 0.8333, 0.1217], ["N", 1.0, 0.3333, 0.1217], ["Ga", 0.1667, 0.6667, 0.1625], ["Ga", 0.3333, 1.0, 0.1625], ["Ga", 0.1667, 0.1667, 0.1625], ["Ga", 0.3333, 0.5, 0.1625], ["Ga", 0.5, 0.8333, 0.1625], ["Ga", 0.5, 0.3333, 0.1625], ["Ga", 0.6667, 0.6667, 0.1625], ["Ga", 0.8333, 1.0, 0.1625], ["Ga", 0.6667, 0.1667, 0.1625], ["Ga", 0.8333, 0.5, 0.1625], ["Ga", 0.0, 0.8333, 0.1625], ["Ga", 1.0, 0.3333, 0.1625], ["N", 0.0, 0.5, 0.1759], ["N", 0.1667, 0.8333, 0.1759], ["N", 0.0, 0.0, 0.1759], ["N", 0.1667, 0.3333, 0.1759], ["N", 0.3333, 0.6667, 0.1759], ["N", 0.3333, 0.1667, 0.1759], ["N", 0.5, 0.5, 0.1759], ["N", 0.6667, 0.8333, 0.1759], ["N", 0.5, 0.0, 0.1759], ["N", 0.6667, 0.3333, 0.1759], ["N", 0.8333, 0.6667, 0.1759], ["N", 0.8333, 0.1667, 0.1759], ["Ga", 0.0, 0.5, 0.2167], ["Ga", 0.1667, 0.8333, 0.2167], ["Ga", 0.0, 0.0, 0.2167], ["Ga", 0.1667, 0.3333, 0.2167], ["Ga", 0.3333, 0.6667, 0.2167], ["Ga", 0.3333, 0.1667, 0.2167], ["Ga", 0.5, 0.5, 0.2167], ["Ga", 0.6667, 0.8333, 0.2167], ["Ga", 0.5, 0.0, 0.2167], ["Ga", 0.6667, 0.3333, 0.2167], ["Ga", 0.8333, 0.6667, 0.2167], ["Ga", 0.8333, 0.1667, 0.2167], ["N", 0.1667, 0.6667, 0.2301], ["N", 0.3333, 1.0, 0.2301], ["N", 0.1667, 0.1667, 0.2301], ["N", 0.3333, 0.5, 0.2301], ["N", 0.5, 0.8333, 0.2301], ["N", 0.5, 0.3333, 0.2301], ["N", 0.6667, 0.6667, 0.2301], ["N", 0.8333, 1.0, 0.2301], ["N", 0.6667, 0.1667, 0.2301], ["N", 0.8333, 0.5, 0.2301], ["N", 0.0, 0.8333, 0.2301], ["N", 1.0, 0.3333, 0.2301], ["H", 0.3333, 1.0, 0.2514], ["H", 0.1667, 0.1667, 0.2514], ["H", 0.3333, 0.5, 0.2514], ["H", 0.5, 0.8333, 0.2514], ["H", 0.6667, 0.6667, 0.2514], ["H", 0.6667, 0.1667, 0.2514], ["H", 0.8333, 0.5, 0.2514], ["H", 0.0, 0.8333, 0.2514], ["H", 1.0, 0.3333, 0.2514], ["O", 0.9514, 0.3895, 0.7201], ["O", 0.6181, 0.0944, 0.7332], ["Sc", 0.4932, 0.8104, 0.6579], ["O", 0.0994, 0.3564, 0.8075], ["Y", 0.6596, 0.6626, 0.9332], ["O", 0.8257, 0.8131, 0.6677], ["O", 0.4106, 0.396, 0.8406], ["Sc", 0.9466, 0.7166, 0.7691], ["O", 0.6511, 0.2982, 0.6223], ["O", 0.4474, 0.0476, 0.7914], ["Y", 0.5515, 0.3963, 0.8801], ["N", 0.822, 0.6152, 0.7338], ["O", 0.0188, 0.1422, 0.8534], ["O", 0.9745, 0.071, 0.7938], ["Y", 0.1346, 0.7148, 0.8236], ["O", 0.494, 0.6316, 0.6704], ["O", 0.1775, 0.3343, 0.6239], ["Y", 0.7794, 0.9078, 0.7749], ["N", 0.3911, 0.4409, 0.9017], ["Sc", 0.2582, 0.8009, 0.6979], ["Sc", 0.5565, 0.8853, 0.7299], ["O", 0.0828, 0.8426, 0.8617], ["O", 0.7554, 0.6971, 0.7844], ["Y", 0.554, 0.1935, 0.9388], ["Sc", 0.243, 0.9948, 0.7699], ["O", 0.4077, 0.4911, 0.7915], ["Sc", 0.808, 0.4247, 0.8167], ["O", 0.6427, 0.8255, 0.9582], ["O", 0.378, 0.2123, 0.686], ["Y", 0.1735, 0.4799, 0.7066], ["O", 0.8255, 0.6587, 0.9601], ["O", 0.7359, 0.3293, 0.9653], ["O", 0.3538, 0.7115, 0.7227], ["N", 0.6212, 0.3579, 0.7889], ["Sc", 0.2381, 0.0728, 0.7129], ["O", 0.0361, 0.5721, 0.9646], ["O", 0.9681, 0.4464, 0.9126], ["Sc", 0.3184, 0.51, 0.6437], ["O", 0.8093, 0.7794, 0.8453], ["N", 0.1996, 0.4312, 0.7495], ["Y", 0.7871, 0.1624, 0.7042], ["O", 0.2842, 0.1718, 0.7492], ["O", 0.5152, 0.0032, 0.9614], ["N", 0.3278, 0.7285, 0.9109], ["Sc", 0.3509, 0.3617, 0.9424], ["O", 0.6442, 0.822, 0.625], ["Sc", 0.8535, 0.505, 0.9399], ["O", 0.1561, 0.8342, 0.6233], ["O", 0.714, 0.9719, 0.8224], ["Y", 0.8501, 0.5077, 0.6964], ["O", 0.0045, 0.0022, 0.6265], ["Y", 0.0403, 0.9722, 0.83], ["Y", 0.891, 0.8379, 0.7115], ["Sc", 0.6904, 0.8546, 0.8593], ["O", 0.3767, 0.1678, 0.8688], ["O", 0.286, 0.6652, 0.8009], ["O", 0.0835, 0.0083, 0.6844], ["Y", 0.2385, 0.2846, 0.8691], ["O", 0.504, 0.6961, 0.8415], ["O", 0.3692, 0.1943, 0.9586], ["Sc", 0.6509, 0.521, 0.7584], ["O", 0.8242, 0.2784, 0.8413], ["N", 0.9648, 0.5658, 0.791], ["O", 0.3461, 0.1584, 0.6265], ["Sc", 0.8993, 0.172, 0.8192], ["N", 0.5504, 0.8237, 0.7688], ["O", 0.5092, 0.5412, 0.737], ["N", 0.7417, 0.2822, 0.6762], ["O", 0.7012, 0.4888, 0.8443], ["Sc", 0.4076, 0.6329, 0.8851], ["O", 0.6543, 0.4887, 0.6779], ["Sc", 0.0027, 0.8318, 0.6492], ["Y", 0.2024, 0.2691, 0.7776], ["Y", 0.1632, 0.5365, 0.9356], ["O", 0.6721, 0.9616, 0.677], ["O", 0.348, 0.8702, 0.8436], ["O", 0.8581, 0.6803, 0.6227], ["Y", 0.4443, 0.2116, 0.8217], ["O", 0.7741, 0.9386, 0.7298], ["Sc", 0.145, 0.6681, 0.642], ["O", 0.0034, 0.4949, 0.6233], ["Sc", 0.8284, 0.3185, 0.638], ["O", 0.2839, 0.9356, 0.7296], ["Sc", 0.5236, 0.8789, 0.927], ["N", 0.1858, 0.3703, 0.9576], ["O", 0.3375, 0.6854, 0.6228], ["Sc", 0.8082, 0.9762, 0.6451], ["N", 0.664, 0.4241, 0.9191], ["Y", 0.6045, 0.5839, 0.8198], ["O", 0.404, 0.9297, 0.6703], ["O", 0.211, 0.4752, 0.8624], ["Sc", 0.2899, 0.513, 0.8218], ["Sc", 0.6235, 0.1853, 0.7702], ["O", 0.1006, 0.8564, 0.7982], ["O", 0.2538, 0.6324, 0.6714], ["Sc", 0.8756, 0.6613, 0.8683], ["Y", 0.6651, 0.6255, 0.6446], ["O", 0.247, 0.3707, 0.679], ["Y", 0.5124, 0.1714, 0.6581], ["N", 0.7585, 0.5547, 0.9027], ["N", 0.8287, 0.1465, 0.6257], ["Y", 0.9859, 0.3991, 0.8706], ["O", 0.5038, 0.5166, 0.9628], ["N", 0.6109, 0.7875, 0.8978], ["O", 0.9697, 0.5615, 0.8508], ["N", 0.0497, 0.7076, 0.6785], ["Y", 0.4635, 0.4443, 0.6968], ["Y", 0.1927, 0.1792, 0.6507], ["Y", 0.3151, 0.9298, 0.8823], ["O", 0.4697, 0.4917, 0.6225], ["O", 0.2428, 0.1293, 0.8072], ["O", 0.8131, 0.2331, 0.7843], ["Y", 0.0066, 0.4187, 0.7679], ["Sc", 0.388, 0.6079, 0.7593], ["O", 0.513, 0.0383, 0.9061], ["Y", 0.4855, 0.8709, 0.8098], ["O", 0.0396, 0.9068, 0.7469]]}, "structure_after_r2scan": {"lattice_angstrom": [[9.567, 5.524, 0.0], [-9.567, 5.524, 0.0], [0.0, 0.0, 47.936]], "sites_fractional": [["Ga", 0.9989, 0.4954, 0.5845], ["Ga", 0.1632, 0.8329, 0.5856], ["Ga", 0.9987, 0.9969, 0.5871], ["Ga", 0.1629, 0.3293, 0.5858], ["Ga", 0.3315, 0.6666, 0.5844], ["Ga", 0.3354, 0.167, 0.5886], ["Ga", 0.4904, 0.4937, 0.5843], ["Ga", 0.6624, 0.8277, 0.5864], ["Ga", 0.5015, 0.0006, 0.5783], ["Ga", 0.6625, 0.3307, 0.5848], ["Ga", 0.8361, 0.6649, 0.585], ["Ga", 0.8328, 0.1571, 0.5872], ["N", 0.1643, 0.6664, 0.5719], ["N", 0.3325, 0.9995, 0.5727], ["N", 0.1669, 0.1627, 0.5733], ["N", 0.3272, 0.4988, 0.5711], ["N", 0.4999, 0.832, 0.5715], ["N", 0.4963, 0.3297, 0.5719], ["N", 0.6637, 0.6619, 0.5727], ["N", 0.8308, 0.9913, 0.5723], ["N", 0.6688, 0.166, 0.5712], ["N", 0.8319, 0.4964, 0.5718], ["N", 0.9994, 0.8338, 0.5716], ["N", 0.9966, 0.3274, 0.5718], ["Ga", 0.166, 0.6666, 0.5313], ["Ga", 0.3313, 0.0005, 0.531], ["Ga", 0.1666, 0.1659, 0.5322], ["Ga", 0.332, 0.4992, 0.531], ["Ga", 0.5005, 0.8318, 0.5303], ["Ga", 0.4991, 0.3325, 0.5314], ["Ga", 0.6666, 0.6662, 0.5317], ["Ga", 0.8337, 0.999, 0.5318], ["Ga", 0.6694, 0.1686, 0.5305], ["Ga", 0.8333, 0.4999, 0.5313], ["Ga", 0.9995, 0.834, 0.5313], ["Ga", 0.9999, 0.3324, 0.5315], ["N", 0.0, 0.5, 0.5178], ["N", 0.1667, 0.8333, 0.5178], ["N", 0.0, 0.0, 0.5178], ["N", 0.1667, 0.3333, 0.5178], ["N", 0.3333, 0.6667, 0.5178], ["N", 0.3333, 0.1667, 0.5178], ["N", 0.5, 0.5, 0.5178], ["N", 0.6667, 0.8333, 0.5178], ["N", 0.5, 0.0, 0.5178], ["N", 0.6667, 0.3333, 0.5178], ["N", 0.8333, 0.6667, 0.5178], ["N", 0.8333, 0.1667, 0.5178], ["Ga", 0.0, 0.5, 0.477], ["Ga", 0.1667, 0.8333, 0.477], ["Ga", 0.0, 0.0, 0.477], ["Ga", 0.1667, 0.3333, 0.477], ["Ga", 0.3333, 0.6667, 0.477], ["Ga", 0.3333, 0.1667, 0.477], ["Ga", 0.5, 0.5, 0.477], ["Ga", 0.6667, 0.8333, 0.477], ["Ga", 0.5, 0.0, 0.477], ["Ga", 0.6667, 0.3333, 0.477], ["Ga", 0.8333, 0.6667, 0.477], ["Ga", 0.8333, 0.1667, 0.477], ["N", 0.1667, 0.6667, 0.4636], ["N", 0.3333, 1.0, 0.4636], ["N", 0.1667, 0.1667, 0.4636], ["N", 0.3333, 0.5, 0.4636], ["N", 0.5, 0.8333, 0.4636], ["N", 0.5, 0.3333, 0.4636], ["N", 0.6667, 0.6667, 0.4636], ["N", 0.8333, 1.0, 0.4636], ["N", 0.6667, 0.1667, 0.4636], ["N", 0.8333, 0.5, 0.4636], ["N", 0.0, 0.8333, 0.4636], ["N", 1.0, 0.3333, 0.4636], ["Ga", 0.1667, 0.6667, 0.4228], ["Ga", 0.3333, 1.0, 0.4228], ["Ga", 0.1667, 0.1667, 0.4228], ["Ga", 0.3333, 0.5, 0.4228], ["Ga", 0.5, 0.8333, 0.4228], ["Ga", 0.5, 0.3333, 0.4228], ["Ga", 0.6667, 0.6667, 0.4228], ["Ga", 0.8333, 1.0, 0.4228], ["Ga", 0.6667, 0.1667, 0.4228], ["Ga", 0.8333, 0.5, 0.4228], ["Ga", 0.0, 0.8333, 0.4228], ["Ga", 1.0, 0.3333, 0.4228], ["N", 0.0, 0.5, 0.4094], ["N", 0.1667, 0.8333, 0.4094], ["N", 0.0, 0.0, 0.4094], ["N", 0.1667, 0.3333, 0.4094], ["N", 0.3333, 0.6667, 0.4094], ["N", 0.3333, 0.1667, 0.4094], ["N", 0.5, 0.5, 0.4094], ["N", 0.6667, 0.8333, 0.4094], ["N", 0.5, 0.0, 0.4094], ["N", 0.6667, 0.3333, 0.4094], ["N", 0.8333, 0.6667, 0.4094], ["N", 0.8333, 0.1667, 0.4094], ["Ga", 0.0, 0.5, 0.3686], ["Ga", 0.1667, 0.8333, 0.3686], ["Ga", 0.0, 0.0, 0.3686], ["Ga", 0.1667, 0.3333, 0.3686], ["Ga", 0.3333, 0.6667, 0.3686], ["Ga", 0.3333, 0.1667, 0.3686], ["Ga", 0.5, 0.5, 0.3686], ["Ga", 0.6667, 0.8333, 0.3686], ["Ga", 0.5, 0.0, 0.3686], ["Ga", 0.6667, 0.3333, 0.3686], ["Ga", 0.8333, 0.6667, 0.3686], ["Ga", 0.8333, 0.1667, 0.3686], ["N", 0.1667, 0.6667, 0.3552], ["N", 0.3333, 1.0, 0.3552], ["N", 0.1667, 0.1667, 0.3552], ["N", 0.3333, 0.5, 0.3552], ["N", 0.5, 0.8333, 0.3552], ["N", 0.5, 0.3333, 0.3552], ["N", 0.6667, 0.6667, 0.3552], ["N", 0.8333, 1.0, 0.3552], ["N", 0.6667, 0.1667, 0.3552], ["N", 0.8333, 0.5, 0.3552], ["N", 0.0, 0.8333, 0.3552], ["N", 1.0, 0.3333, 0.3552], ["H", 0.3333, 1.0, 0.334], ["H", 0.1667, 0.1667, 0.334], ["H", 0.3333, 0.5, 0.334], ["H", 0.5, 0.8333, 0.334], ["H", 0.6667, 0.6667, 0.334], ["H", 0.6667, 0.1667, 0.334], ["H", 0.8333, 0.5, 0.334], ["H", 0.0, 0.8333, 0.334], ["H", 1.0, 0.3333, 0.334], ["Ga", 0.0036, 0.5111, 0.0012], ["Ga", 0.17, 0.8315, 0.0058], ["Ga", 0.004, 0.006, 0.0054], ["Ga", 0.1711, 0.3454, 0.9955], ["Ga", 0.3358, 0.67, 0.9931], ["Ga", 0.3407, 0.1724, 0.9975], ["Ga", 0.4999, 0.5047, 0.0007], ["Ga", 0.6581, 0.8299, 0.9959], ["Ga", 0.5028, 0.9961, 0.999], ["Ga", 0.6763, 0.3371, 0.0009], ["Ga", 0.8293, 0.6649, 0.9978], ["Ga", 0.8334, 0.1732, 0.005], ["N", 0.1701, 0.6698, 0.0155], ["N", 0.3357, 0.0037, 0.0121], ["N", 0.1721, 0.1725, 0.0116], ["N", 0.3336, 0.5014, 0.0136], ["N", 0.5018, 0.8337, 0.0132], ["N", 0.5058, 0.3358, 0.0126], ["N", 0.67, 0.6729, 0.0128], ["N", 0.833, 0.0017, 0.0112], ["N", 0.6648, 0.1649, 0.0147], ["N", 0.8354, 0.5064, 0.0144], ["N", 0.0009, 0.8356, 0.0118], ["N", 0.0016, 0.3388, 0.0127], ["Ga", 0.1688, 0.6656, 0.0549], ["Ga", 0.3357, 0.0022, 0.0539], ["Ga", 0.1703, 0.171, 0.0535], ["Ga", 0.3334, 0.5015, 0.053], ["Ga", 0.4989, 0.8315, 0.0529], ["Ga", 0.5011, 0.3347, 0.0534], ["Ga", 0.6664, 0.6674, 0.0533], ["Ga", 0.8302, 0.998, 0.0544], ["Ga", 0.6647, 0.1661, 0.0549], ["Ga", 0.8336, 0.501, 0.0543], ["Ga", 0.9985, 0.8313, 0.0547], ["Ga", 0.0028, 0.336, 0.054], ["N", 0.0, 0.5, 0.0675], ["N", 0.1667, 0.8333, 0.0675], ["N", 0.0, 0.0, 0.0675], ["N", 0.1667, 0.3333, 0.0675], ["N", 0.3333, 0.6667, 0.0675], ["N", 0.3333, 0.1667, 0.0675], ["N", 0.5, 0.5, 0.0675], ["N", 0.6667, 0.8333, 0.0675], ["N", 0.5, 0.0, 0.0675], ["N", 0.6667, 0.3333, 0.0675], ["N", 0.8333, 0.6667, 0.0675], ["N", 0.8333, 0.1667, 0.0675], ["Ga", 0.0, 0.5, 0.1084], ["Ga", 0.1667, 0.8333, 0.1084], ["Ga", 0.0, 0.0, 0.1084], ["Ga", 0.1667, 0.3333, 0.1084], ["Ga", 0.3333, 0.6667, 0.1084], ["Ga", 0.3333, 0.1667, 0.1084], ["Ga", 0.5, 0.5, 0.1084], ["Ga", 0.6667, 0.8333, 0.1084], ["Ga", 0.5, 0.0, 0.1084], ["Ga", 0.6667, 0.3333, 0.1084], ["Ga", 0.8333, 0.6667, 0.1084], ["Ga", 0.8333, 0.1667, 0.1084], ["N", 0.1667, 0.6667, 0.1217], ["N", 0.3333, 1.0, 0.1217], ["N", 0.1667, 0.1667, 0.1217], ["N", 0.3333, 0.5, 0.1217], ["N", 0.5, 0.8333, 0.1217], ["N", 0.5, 0.3333, 0.1217], ["N", 0.6667, 0.6667, 0.1217], ["N", 0.8333, 1.0, 0.1217], ["N", 0.6667, 0.1667, 0.1217], ["N", 0.8333, 0.5, 0.1217], ["N", 0.0, 0.8333, 0.1217], ["N", 1.0, 0.3333, 0.1217], ["Ga", 0.1667, 0.6667, 0.1625], ["Ga", 0.3333, 1.0, 0.1625], ["Ga", 0.1667, 0.1667, 0.1625], ["Ga", 0.3333, 0.5, 0.1625], ["Ga", 0.5, 0.8333, 0.1625], ["Ga", 0.5, 0.3333, 0.1625], ["Ga", 0.6667, 0.6667, 0.1625], ["Ga", 0.8333, 1.0, 0.1625], ["Ga", 0.6667, 0.1667, 0.1625], ["Ga", 0.8333, 0.5, 0.1625], ["Ga", 0.0, 0.8333, 0.1625], ["Ga", 1.0, 0.3333, 0.1625], ["N", 0.0, 0.5, 0.1759], ["N", 0.1667, 0.8333, 0.1759], ["N", 0.0, 0.0, 0.1759], ["N", 0.1667, 0.3333, 0.1759], ["N", 0.3333, 0.6667, 0.1759], ["N", 0.3333, 0.1667, 0.1759], ["N", 0.5, 0.5, 0.1759], ["N", 0.6667, 0.8333, 0.1759], ["N", 0.5, 0.0, 0.1759], ["N", 0.6667, 0.3333, 0.1759], ["N", 0.8333, 0.6667, 0.1759], ["N", 0.8333, 0.1667, 0.1759], ["Ga", 0.0, 0.5, 0.2167], ["Ga", 0.1667, 0.8333, 0.2167], ["Ga", 0.0, 0.0, 0.2167], ["Ga", 0.1667, 0.3333, 0.2167], ["Ga", 0.3333, 0.6667, 0.2167], ["Ga", 0.3333, 0.1667, 0.2167], ["Ga", 0.5, 0.5, 0.2167], ["Ga", 0.6667, 0.8333, 0.2167], ["Ga", 0.5, 0.0, 0.2167], ["Ga", 0.6667, 0.3333, 0.2167], ["Ga", 0.8333, 0.6667, 0.2167], ["Ga", 0.8333, 0.1667, 0.2167], ["N", 0.1667, 0.6667, 0.2301], ["N", 0.3333, 1.0, 0.2301], ["N", 0.1667, 0.1667, 0.2301], ["N", 0.3333, 0.5, 0.2301], ["N", 0.5, 0.8333, 0.2301], ["N", 0.5, 0.3333, 0.2301], ["N", 0.6667, 0.6667, 0.2301], ["N", 0.8333, 1.0, 0.2301], ["N", 0.6667, 0.1667, 0.2301], ["N", 0.8333, 0.5, 0.2301], ["N", 0.0, 0.8333, 0.2301], ["N", 1.0, 0.3333, 0.2301], ["H", 0.3333, 1.0, 0.2514], ["H", 0.1667, 0.1667, 0.2514], ["H", 0.3333, 0.5, 0.2514], ["H", 0.5, 0.8333, 0.2514], ["H", 0.6667, 0.6667, 0.2514], ["H", 0.6667, 0.1667, 0.2514], ["H", 0.8333, 0.5, 0.2514], ["H", 0.0, 0.8333, 0.2514], ["H", 1.0, 0.3333, 0.2514], ["O", 0.9389, 0.3882, 0.7215], ["O", 0.6137, 0.0973, 0.734], ["Sc", 0.4861, 0.8045, 0.6593], ["O", 0.0901, 0.3532, 0.8073], ["Y", 0.6525, 0.6559, 0.9334], ["O", 0.8114, 0.7918, 0.6685], ["O", 0.3982, 0.3885, 0.8401], ["Sc", 0.936, 0.7121, 0.7684], ["O", 0.657, 0.3105, 0.6227], ["O", 0.438, 0.0444, 0.7914], ["Y", 0.5409, 0.3917, 0.8805], ["N", 0.807, 0.6103, 0.7329], ["O", 0.0103, 0.1354, 0.853], ["O", 0.9651, 0.0687, 0.794], ["Y", 0.1234, 0.7113, 0.8235], ["O", 0.486, 0.6179, 0.6711], ["O", 0.1715, 0.3291, 0.6239], ["Y", 0.7675, 0.9038, 0.7768], ["N", 0.3797, 0.4358, 0.9019], ["Sc", 0.2565, 0.8023, 0.6981], ["Sc", 0.5467, 0.8856, 0.7314], ["O", 0.0697, 0.8341, 0.861], ["O", 0.746, 0.6923, 0.784], ["Y", 0.5486, 0.1913, 0.9384], ["Sc", 0.2376, 0.994, 0.7709], ["O", 0.3978, 0.4876, 0.7913], ["Sc", 0.7996, 0.4157, 0.8171], ["O", 0.6474, 0.8262, 0.9579], ["O", 0.3501, 0.201, 0.6866], ["Y", 0.1601, 0.481, 0.7067], ["O", 0.8216, 0.6584, 0.9599], ["O", 0.7296, 0.3246, 0.9651], ["O", 0.345, 0.7103, 0.7232], ["N", 0.6084, 0.3562, 0.7898], ["Sc", 0.2113, 0.0587, 0.7145], ["O", 0.0239, 0.5685, 0.9652], ["O", 0.9687, 0.4521, 0.9138], ["Sc", 0.311, 0.5054, 0.6441], ["O", 0.7965, 0.7712, 0.8446], ["N", 0.1907, 0.4245, 0.7484], ["Y", 0.7832, 0.1572, 0.7058], ["O", 0.2741, 0.1687, 0.7494], ["O", 0.5189, 0.0079, 0.9614], ["N", 0.3168, 0.7284, 0.909], ["Sc", 0.3413, 0.3542, 0.9425], ["O", 0.6395, 0.813, 0.6254], ["Sc", 0.8484, 0.5005, 0.94], ["O", 0.1482, 0.8289, 0.6237], ["O", 0.7045, 0.9673, 0.8226], ["Y", 0.8403, 0.5013, 0.6968], ["O", 0.9963, 0.9934, 0.6267], ["Y", 0.0286, 0.9649, 0.8302], ["Y", 0.8702, 0.8345, 0.7122], ["Sc", 0.6773, 0.845, 0.8593], ["O", 0.3628, 0.1639, 0.8696], ["O", 0.2746, 0.6601, 0.8011], ["O", 0.0599, 0.9999, 0.6842], ["Y", 0.2283, 0.2786, 0.8695], ["O", 0.4917, 0.6886, 0.8412], ["O", 0.364, 0.1897, 0.9588], ["Sc", 0.639, 0.5172, 0.7587], ["O", 0.8168, 0.2734, 0.8431], ["N", 0.953, 0.5622, 0.7908], ["O", 0.3446, 0.1629, 0.6269], ["Sc", 0.8918, 0.169, 0.8206], ["N", 0.5392, 0.8193, 0.7695], ["O", 0.5016, 0.5438, 0.7372], ["N", 0.7462, 0.2794, 0.6762], ["O", 0.6896, 0.4795, 0.8444], ["Sc", 0.3954, 0.6271, 0.8851], ["O", 0.6181, 0.4445, 0.677], ["Sc", 0.9921, 0.822, 0.6501], ["Y", 0.193, 0.2648, 0.7782], ["Y", 0.1667, 0.543, 0.9387], ["O", 0.6711, 0.9516, 0.6784], ["O", 0.3372, 0.8712, 0.8431], ["O", 0.8472, 0.6724, 0.623], ["Y", 0.4313, 0.2021, 0.8233], ["O", 0.7656, 0.943, 0.7317], ["Sc", 0.1426, 0.6654, 0.6424], ["O", 0.0028, 0.4902, 0.6234], ["Sc", 0.828, 0.3116, 0.638], ["O", 0.2761, 0.9336, 0.7298], ["Sc", 0.5119, 0.8712, 0.928], ["N", 0.1728, 0.3561, 0.957], ["O", 0.333, 0.6814, 0.6228], ["Sc", 0.8007, 0.9667, 0.6461], ["N", 0.6565, 0.4207, 0.9189], ["Y", 0.5941, 0.5736, 0.8196], ["O", 0.4043, 0.9261, 0.6714], ["O", 0.2014, 0.4698, 0.8622], ["Sc", 0.2824, 0.5093, 0.8223], ["Sc", 0.6139, 0.1861, 0.7711], ["O", 0.0888, 0.8517, 0.7973], ["O", 0.2578, 0.6354, 0.6716], ["Sc", 0.8623, 0.6518, 0.8677], ["Y", 0.6524, 0.6076, 0.6458], ["O", 0.2291, 0.3667, 0.679], ["Y", 0.5208, 0.2072, 0.6603], ["N", 0.749, 0.5486, 0.9025], ["N", 0.8169, 0.1338, 0.6255], ["Y", 0.9798, 0.3998, 0.8723], ["O", 0.4971, 0.5089, 0.9627], ["N", 0.5985, 0.7801, 0.8979], ["O", 0.9595, 0.5549, 0.8503], ["N", 0.0436, 0.6966, 0.6784], ["Y", 0.4393, 0.4321, 0.6988], ["Y", 0.1835, 0.1723, 0.6516], ["Y", 0.3043, 0.9144, 0.8836], ["O", 0.4628, 0.4892, 0.6219], ["O", 0.233, 0.1217, 0.8069], ["O", 0.8025, 0.2391, 0.7867], ["Y", 0.9991, 0.415, 0.769], ["Sc", 0.3773, 0.604, 0.7596], ["O", 0.5018, 0.0303, 0.9064], ["Y", 0.4742, 0.8659, 0.8105], ["O", 0.0307, 0.9047, 0.7452]]}, "definitions": "The barrier for holes is the channel's valence edge less the insulator's, and that for electrons is the insulator's conduction edge less the channel's. By our own rule, the glass's valence edge passes over one filled level for every 20 anions, which in oxides usually puts it 0.2 to 0.7 eV under the highest, and with nitrogen can put it further. Its conduction edge passes over up to as many empty levels that are spread over fewer than ten atoms.", "run_times": ["r²SCAN and HSE06 on the channel's crystal (4 atoms): 11 s on 16 vCPUs (Intel Xeon).", "melt, quench and vibrations of the glass with PET-MAD, 6 runs (104 atoms): 1,481 to 5,841 s each on 4 vCPUs (AMD EPYC).", "r²SCAN relaxation of the glass in the DFT code, 6 runs (104 atoms): 100 to 477 s each on 16 vCPUs (AMD EPYC).", "levels of the glass in the DFT code, once with HSE06 and twice with dielectric-dependent PBE0, 6 runs (104 atoms): 223 to 449 s each on 16 vCPUs (AMD EPYC, Intel Xeon).", "melt and quench of the insulator on the channel with PET-MAD, 10 runs (285 atoms): 625 to 1,804 s each on 16 vCPUs (AMD EPYC, Intel Xeon).", "r²SCAN relaxation of the stack in the DFT code, 10 runs (375 atoms): 443 to 846 s each on 16 vCPUs (Intel Xeon)."]}